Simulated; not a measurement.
{"formula": "Rb2Mn2USe6", "space_group": "C2/m", "property": "magnetic ground state among collinear orders", "method": {"name": "r²SCAN+rVV10", "program": "our DFT code", "known_error": "On compounds of Ce, Yb and the actinides in our tests, it told rightly whether a magnet has a net moment or is an antiferromagnet in 29 of 41, and gave moments to 30 of 43 that have no magnetic order. Its competing phases and elements may have used any of our builds. Put on one zero, their energies agreed within 0.13 meV per atom in nine of ten, but about one magnetic run in fifty ended in another state."}, "notes": ["The moments are spins alone, and a site's is that within a sphere whose radius is about 0.4 of its atom's shortest bond.", "A label such as Se1 counts that element's sites, in the structure's order.", "The values with spin–orbit coupling rest on a further run, with no atom moved and the spins started along c. All the others leave it out. A small change in an actinide's spin doesn't show that the coupling matters little.", "The polarisation is averaged over about 0.1 eV.", "A partly filled 5f shell has several states in r²SCAN, and a calculation can end in one that is up to 0.1 eV per atom above the lowest, with another gap and another ranking of the magnetic orders.", "The moments on uranium are the spins alone, without the orbital moment, which opposes the spin and is usually as large or larger. The real moments on uranium, and their order, may be quite different, or they may vanish.", "Without a U, r²SCAN+rVV10 can turn an insulating sulfide or selenide with moments into a metal, as r²SCAN did GaV₄S₈ in our tests, though most such metals had no gap in HSE06 either.", "r²SCAN+rVV10 can give a metal moments that are too large, or that the real one lacks, and can choose the wrong order."], "caution": "Some of these results are doubtful; see the notes after them.", "structure": {"cell": {"a": 6.797, "b": 11.457, "c": 8.483, "beta": 105.9}, "sites": [["Rb", "4g", 0, 0.1638, 0], ["Mn", "4h", 0, 0.3314, 0.5], ["U", "2c", 0, 0, 0.5], ["Se", "4i", 0.2898, 0, 0.3194], ["Se", "8j", 0.2269, 0.1729, 0.6876]], "relaxed_in": "r²SCAN+rVV10", "starting_structure": "a calculated one from the Alexandria database"}, "values": {"magnetic_order": "ferromagnetic", "kind_of_order_is_decided_in_this_method": false, "net_moment_μB_per_formula_unit": 10.0, "magnetisation_T": 0.37, "site_moments_μB": {"Mn": 4.14, "U": 1.58, "Se1": -0.08, "Se2": -0.08}, "spin_polarisation_at_fermi_level_percent": 100, "whole_band_gap_of_the_insulating_spin_eV": 2.1, "with_spin_orbit": {"sizes_of_spin_moments_μB": {"Mn": 4.15, "U": 1.33}, "net_spin_moment_μB_per_formula_unit": 9.92}, "without_it_on_the_same_k_points": {"sizes_of_spin_moments_μB": {"Mn": 4.14, "U": 1.58}, "net_spin_moment_μB_per_formula_unit": 10.0}, "list_of_orders": [{"order": "spins opposed in none of the Mn–U pairs at 3.80 Å, none of the Mn–Mn pairs at 3.87 Å and half at 8.44 Å", "energy_meV_per_magnetic_atom": -0.2}, {"order": "parallel spins", "energy_meV_per_magnetic_atom": 0}, {"order": "spins opposed in none of the Mn–U pairs at 3.80 Å, none of the Mn–Mn pairs at 3.87 Å and all at 8.44 Å", "energy_meV_per_magnetic_atom": 0.2}, {"order": "spins opposed in all of the Mn–U pairs at 3.80 Å, 2/3 of the Mn–Mn pairs at 3.87 Å and none at 8.44 Å", "energy_meV_per_magnetic_atom": 36}]}, "ground_state": {"method": "r²SCAN+rVV10", "program": "our DFT code", "energy_above_hull_meV_per_atom": 42}, "repeats": [{"of": "relaxation and ground state", "report": ["It gave no result. It was stopped before it finished."], "run_times": {"this_calculation": ["VASP, r²SCAN+rVV10 single point (11 atoms, 18 k-points, spin-polarised, light settings): 21 min on 4 vCPUs (AMD EPYC).", "VASP, r²SCAN+rVV10 single point, 16 runs (spin-polarised): from 15 min (11 atoms, 120 k-points, light settings) to 4.4 h (22 atoms, 54 k-points, light settings) on 16 vCPUs, summing to 26 h.", "VASP, r²SCAN+rVV10 single point (22 atoms, 96 k-points, spin-polarised): 4.5 h on 32 vCPUs (AMD EPYC).", "The learned potential PET-OMat, finite-difference Hessian to precondition DFT's relaxation, 6 runs: from 8 s to 15 s (both of those: 11 atoms) on 4 vCPUs, summing to 70 s.", "VASP, r²SCAN+rVV10 relaxation, 2 runs (11 atoms, 63 k-points, spin-polarised): 60 min (5 steps) and 82 min (4 steps) on 16 vCPUs (AMD EPYC).", "VASP, r²SCAN+rVV10 relaxation, 4 runs (spin-polarised): from 1.9 h (11 atoms, 180 k-points, 6 steps) to 3.6 h (22 atoms, 30 k-points, 6 steps) on 32 vCPUs, summing to 11 h.", "VASP, r²SCAN+rVV10 single point, unfinished (22 atoms, 48 k-points, spin-polarised, light settings): 6.0 h on 16 vCPUs (AMD EPYC).", "Together these used 1037 vCPU-hours."]}}], "notes_on_the_results": {"notes": ["By their coarse meshes of k-points, the list's energies can be several meV off.", "The magnetic order is undecided, since the lowest states are too close to rank with confidence. One of them has opposed spins and no net moment, and the values are for another.", "This is the lowest state found from 15 collinear starts. The list's distances and energies, per Mn or U atom, are from rougher runs with fewer k-points, on the structure relaxed from parallel spins. With the full k-points, and relaxed only where that promised a gain, the best other state of short period (spins opposed in none of the Mn–U pairs at 3.80 Å, none of Mn–Mn at 3.87 Å and all at 8.44 Å) lies 0.2 meV per Mn or U atom higher. An order that turns over less often, as with two layers up and two down, or unevenly, as with one spin in four, lies closer to parallel spins, at +0.1 meV per Mn or U atom with the full k-points, but isn't counted as the best other state. The list leaves out further states, from +29 up.", "It is a half-metal, with its gap in the minority spin. r²SCAN puts the filled 5f levels of uranium too high and the empty ones too low, which can close a gap, and then makes its magnetic order and spin polarisation unreliable.", "Spin–orbit coupling takes the ground state's density of states at the Fermi level from 0.21 to 0.32 per eV per atom."]}}